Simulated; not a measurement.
{"formula": "Ag2ZnSnTe4", "space_group": "I-4", "property": "point defect", "of": {"defect": "Al on Zn's site"}, "method": {"name": "DD-RSH-CAM supercell at one k-point, with the atoms held where r²SCAN+rVV10 left them after a search in PBEsol, and corrected for its size", "program": "VASP 6.6.1, with our DFT code for the band gap and the permittivities, and pydefect 0.10.1 for the correction", "known_error": "Seventeen donors' levels were 0.19 eV from measured ones on average, but the six deeper than 0.1 eV were 0.4 off and the worst 1.7."}, "notes": ["Those differ slightly, which adds to the error of any difference between the runs, and can by itself fail a check.", "Only the nearest neighbours are listed, so longer bonds may be left out.", "A shallow level's depth isn't the hybrid's own, since the model takes its mass and permittivity from the study in r²SCAN.", "The remaining notes are on the crystal's structure and ground state.", "The ground state's two gaps alone don't show whether spin–orbit coupling has inverted the bands.", "r²SCAN+rVV10 puts Cu's and Ag's filled d levels too high, so such a compound's gap is typically 0.6 to 1.1 eV too narrow, and can close.", "With spin–orbit coupling a gap in r²SCAN+rVV10 is usually too narrow, unless the bands are inverted, so it needn't be nearer the real one than the gap without."], "caution": "Some of these results are doubtful; see the notes after them.", "structure": {"cell": {"a": 6.388, "c": 12.38}, "sites": [["Ag", "2a", 0, 0, 0], ["Ag", "2c", 0, 0.5, 0.25], ["Zn", "2b", 0, 0, 0.5], ["Sn", "2d", 0, 0.5, 0.75], ["Te", "8g", 0.241, 0.2419, 0.3806]], "relaxed_in": "r²SCAN+rVV10", "starting_structure": "a calculated one, made by putting other elements into a structure from the Materials Project or the Crystallography Open Database and relaxing it with the learned potential PET-OMat"}, "values": {"host_band_gap_eV": 1.08, "stable_charges": [1, 0], "transition_levels": [{"charges": "+1/0", "above_valence_band_eV": 1.07, "below_conduction_band_eV": 0.01, "kind": "shallow donor"}]}, "ground_state": {"method": "r²SCAN+rVV10", "program": "our DFT code", "energy_above_hull_meV_per_atom": 18, "magnetic_order": "none"}, "notes_on_the_results": {"notes": ["Charges from +1 to −1 were calculated, in a supercell of 48 atoms whose images lie 11.8 Å apart. There, at one mean-value k-point, away from Γ, VASP relaxed ten defect structures with PBEsol, and then, with r²SCAN+rVV10, the best at each charge that the defect held. A relaxation stops, often at its first step in the second functional, once it is predicted to gain under 4 meV more in the first or 8 meV in the second, and that gain is counted. One that runs out of steps may have up to 50 meV left. The size correction (after Kumagai and Oba) uses a static permittivity of 11.2 to 11.9 by axis, from our DFT code's perturbation theory with r²SCAN. That functional gives this crystal a direct gap of only 0.45 eV, so the permittivity is a rough one, from a coarse k-mesh that avoids the points of high symmetry.", "VASP then ran DD-RSH-CAM on two of the defect's structures and on the perfect cell, with the atoms held. Those are the states that were stable in r²SCAN or might become so, and the hybrid hasn't tested any other charge. The valence-band top is the perfect cell's highest level, moved by r²SCAN's step from its k-point to the true top, and the gap of 1.1 eV is DD-RSH-CAM's by our DFT code. These values leave out spin–orbit coupling, which narrows the ground state's gap by 0.18 eV. DD-RSH-CAM's share of exact exchange falls from 100% at short range to 9% at long range, which is the inverse of the crystal's electronic permittivity, and is half way between at 0.4 Å.", "As the Fermi level rises through the gap, the defect's charge goes from +1 to 0. (+1/0) is shallow: no deeper state of its electron was found, and a hydrogen-like model with a calculated band mass of 0.1 free-electron masses binds it by roughly 0.01 eV. No negative state was found to be stable in the gap.", "Counting from the valence-band top, the study from r²SCAN+rVV10's energies, in HSE06's gap of 0.9 eV, has (+1/0) shallow, about 0.01 eV from the conduction-band bottom by a hydrogen-like model.", "At a charge of +1, it has 4 Te at 2.65 Å, where Zn had 4 Te at 2.63 Å.", "In DD-RSH-CAM some of the charge is in a band at a charge of 0, so that state is left out.", "At a charge of −1 the extra electrons spread widely from each of the search's usual starting structures that settled in PBEsol, whose conduction band lies too low. So four distorted starting structures were relaxed again at a k-point where that band lies 0.20 eV higher. None gave a settled structure with those electrons localised in the gap. A DX centre isn't ruled out.", "These further numbers aren't settled. A state at a charge of 0 isn't counted, since some of the charge is in a band. If it is counted, then by DD-RSH-CAM's own states, at +1 and 0, (+1/0) lies 0.17 eV inside the conduction band. The energy of so spread an electron depends on the cell. At its one k-point, the perfect crystal's lowest empty level lies 0.45 eV above the conduction-band bottom, and the electron gains up to 0.15 eV by exchange with itself."]}, "run_times": {"this_property": ["Our DFT code, r²SCAN DFPT permittivity and Born charges with their ground state (8 atoms, 144 k-points, further k-points of its own for the field's response): 7.0 min on 4 vCPUs (Intel Xeon 6975P-C).", "Our DFT code, RPA@r²SCAN dielectric matrix at one q-point with its ground state (8 atoms, 4 k-points, 1,054 empty bands, 150 eV screening cutoff): 31 s on 16 vCPUs (AMD EPYC).", "Our DFT code, DD-RSH-CAM single point (8 atoms, 75 k-points): 97 s on 16 vCPUs (AMD EPYC).", "Our DFT code, DD-RSH-CAM's screened stand-in single point with band energies (8 atoms, 75 k-points, bands at 1 k-point): 2.3 min on 16 vCPUs (AMD EPYC).", "Our DFT code, r²SCAN single point, 2 runs (8 atoms): 10 s (36 k-points) and 22 s (144 k-points) on 4 vCPUs.", "Our DFT code, r²SCAN single point with band energies, 2 runs (8 atoms, 5×5×5 k-mesh): 15 s (bands at 3 k-points) and 41 s (bands at 80 k-points) on 4 vCPUs.", "Our DFT code, HSE06 single point with band energies (8 atoms, 75 k-points, bands at 1 k-point): 80 s on 16 vCPUs (AMD EPYC).", "Our DFT code, HSE06 single point (8 atoms, 75 k-points): 65 s on 16 vCPUs (AMD EPYC).", "Our DFT code, r²SCAN single point with band energies (8 atoms, 75 k-points, bands at 4 k-points): 7 s on 4 vCPUs (Intel Xeon 6975P-C).", "Our DFT code, r²SCAN DFPT permittivity and Born charges with their ground state (8 atoms, 32 k-points): 1.8 min on 16 vCPUs (AMD EPYC).", "Our DFT code, r²SCAN DFPT Γ-point phonons with their ground state (8 atoms, 32 k-points): 62 min on 4 vCPUs (Intel Xeon Platinum 8488C).", "pydefect, finite-size charge corrections, 10 runs: 2 to 3 s each on 4 vCPUs (AMD EPYC), summing to 26 s.", "Its runs, timed or not, include those on the perfect crystal, and the semilocal search for the defect's structures."]}}